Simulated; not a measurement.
{"formula": "La3Te4", "space_group": "I-43d", "property": "relaxed structure and ground state", "method": {"name": "r²SCAN+D4", "program": "dft", "in_general": "The crystal is relaxed with density functional theory in a plane-wave PAW code, using r²SCAN+D4, with spin. That is r²SCAN, a meta-GGA functional, with the D4 correction for dispersion forces. DFT starts from a learned potential's guess (PET-MAD or PET-OMat) where that lies near the starting structure, and from the starting structure too where the guess goes far. A few collinear magnetic orders are tried wherever a moment survives, and the relaxation keeps the starting symmetry unless such an order lowers it. All this is at 0 K, for perfectly ordered crystals, without zero-point energy, spin–orbit coupling or a Hubbard U. D4 adds an attraction between pairs of atoms, whose strength goes by their elements, their numbers of neighbours and their estimated charges, and a term for triples. For many elements the pairs' strength can change abruptly with the number of neighbours, which put steps of up to 40 meV per atom in the energies of their measured crystals as we scaled the cells. Such steps turned up with Be, Na, Mg, K, Ca, Cr, Mn, Fe, Co, Ni, Rb, Sr, Tc, Ru, Pd, In, Sn, Cs, Ba, Eu, Re, Os, Tl and Pb, though seldom with some of them. Smaller ones, of up to about 7 meV per atom, also turned up with some of the other elements, most often Mo and W."}, "structure": {"cell": {"a": 9.675}, "sites": [["La", "12a", 0.375, 0, 0.25], ["Te", "16c", 0.0753, 0.0753, 0.0753]], "relaxed_in": "r²SCAN+D4", "starting_structure": "a measured one from the Crystallography Open Database", "before_relaxation": {"space_group": "I-43d", "cell": {"a": 9.619}, "sites": [["La", "12a", 0.375, 0, 0.25], ["Te", "16c", 0.083, 0.083, 0.083]]}}, "values": {"volume_Å3_per_atom": 32.34, "density_g_per_cm3": 6.8, "formation_energy_eV_per_atom": -1.873, "band_gap_eV": 0.0, "magnetic_order": "none"}, "measured": ["Measured at an unlisted temperature: a = 9.619 Å (Inorganic Materials (USSR) 1, 943, 1965; COD 1537887). The relaxed volume is 1.8% larger. In the measured cell, the relaxed fractional coordinates put every atom within 0.13 Å of its measured place."], "notes_on_the_results": {"notes": ["Relaxed La₃Te₄: space group I-43d, 14 atoms in the primitive cell, 32.34 Å³ per atom, 6.80 g/cm³", "Neighbours: La has 8 Te (4 at 3.27 and 4 at 3.43 Å). Te has 6 La (3 at 3.27 and 3 at 3.43 Å).", "DFT ends in this structure both from the starting structure and from a learned potential's guess.", "Formation energy: −1.873 eV per atom, from double hcp La (space group P6_3/mmc) and trigonal Te (space group P3_121).", "Magnetism: no moments. No lower state came from starting with parallel or opposed spins.", "Band gap (r²SCAN+D4): none, so it is a metal. The density of states at the Fermi level, averaged over about 0.1 eV, is 0.90 per eV per atom."]}, "run_times": {"this_calculation": ["r²SCAN+D4 single point, 9 runs (14 atoms): from 13 s (5×5×5 k-mesh, light settings) to 2.4 min (5×5×5 k-mesh, spin-polarised, light settings) on 4 vCPUs, summing to 7.8 min.", "r²SCAN+D4 single point, 4 runs (spin-polarised, light settings): from 47 s (14 atoms, 5×5×5 k-mesh) to 3.0 min (28 atoms, 54 k-points) on 16 vCPUs, summing to 7.6 min.", "r²SCAN+D4 relaxation (14 atoms, 5×5×5 k-mesh, 5 steps): 31 s on 16 vCPUs (AMD EPYC).", "r²SCAN+D4 relaxation (14 atoms, 32 k-points, 5 steps): 54 s on 4 vCPUs (AMD EPYC).", "r²SCAN+D4 single point with band energies, 2 runs (14 atoms, 5×5×5 k-mesh, bands at 29 k-points): 16 to 17 s each on 16 vCPUs (AMD EPYC).", "Together these used 2.9 vCPU-hours."]}}